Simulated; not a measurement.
{"formula": "Cu2InAlTe4", "space_group": "I-42m", "property": "point defect", "of": {"defect": "In on Al's site"}, "method": {"name": "HSE06 supercell at one k-point, with the atoms held where r²SCAN+rVV10 left them after a search in PBEsol, and corrected for its size", "program": "VASP 6.6.1, with our DFT code for the band gap and the permittivities, and pydefect 0.10.1 for the correction"}, "notes": ["Charges from +2 to −2 were calculated, in a supercell of 48 atoms whose images lie 11.4 Å apart. There, at one mean-value k-point, away from Γ, VASP relaxed 15 defect structures with PBEsol, and then, with r²SCAN+rVV10, the best at each charge that the defect held. A relaxation stops, often at its first step in the second functional, once it is predicted to gain under 4 meV more in the first or 8 meV in the second, and that gain is counted. One that runs out of steps may have up to 50 meV left. The size correction (after Kumagai and Oba) uses a static permittivity of 11.5 to 12.0 by axis.", "An electron that might trap itself beside it wasn't sought. Only the nearest neighbours are listed, so longer bonds may be left out.", "The remaining notes are on the crystal's structure and ground state.", "r²SCAN+rVV10 puts Cu's and Ag's filled d levels too high, so such a compound's gap is typically 0.6 to 1.1 eV too narrow, and can close.", "With spin–orbit coupling a gap in r²SCAN+rVV10 is usually too narrow, so it needn't be nearer the real one than the gap without."], "values": {"host_band_gap_eV": 1.19, "stable_charges": [0], "transition_levels": []}, "structure": {"cell": {"a": 6.1, "c": 12.197}, "sites": [["Cu", "4d", 0, 0.5, 0.25], ["In", "2a", 0, 0, 0], ["Al", "2b", 0, 0, 0.5], ["Te", "8i", 0.2372, 0.2372, 0.3638]], "relaxed_in": "r²SCAN+rVV10", "starting_structure": "a calculated one from the Alexandria database"}, "ground_state": {"method": "r²SCAN+rVV10", "program": "our DFT code", "energy_above_hull_meV_per_atom": 3, "magnetic_order": "none"}, "notes_on_the_results": {"notes": ["VASP then ran HSE06 on one of the defect's structures and on the perfect cell, with the atoms held. Those are the states that were stable in r²SCAN or might become so, and the hybrid hasn't tested any other charge. The valence-band top is the perfect cell's highest level, moved by r²SCAN's step from its k-point to the true top, and the gap of 1.2 eV is HSE06's by our DFT code. These values leave out spin–orbit coupling, which narrows the ground state's gap by 0.16 eV.", "The defect is neutral at every Fermi level, with no level found in the gap. No positive state was found to be stable in the gap. No negative state was found to be stable in the gap.", "Counting from the valence-band top, the study from r²SCAN+rVV10's energies, in the same gap, has no level in the gap.", "At a charge of 0, it has 4 Te at 2.79 Å, where Al had 4 Te at 2.64 Å."], "on_the_method": {"known_error": "This sort of defect wasn't checked systematically, but donors' levels deeper than 0.1 eV were 0.3 eV from measured ones on average, and anion vacancies' 0.5 eV."}}, "run_times": {"this_property": ["Our DFT code, r²SCAN single point, 2 runs (8 atoms): 9 s (75 k-points) and 13 s (200 k-points) on 4 vCPUs (AMD EPYC).", "Our DFT code, r²SCAN single point with band energies, 3 runs (8 atoms): from 9 s (5×5×5 k-mesh, bands at 7 k-points) to 28 s (5×5×5 k-mesh, bands at 70 k-points) on 4 vCPUs, summing to 46 s.", "Our DFT code, HSE06 single point with band energies (8 atoms, 75 k-points, bands at 2 k-points): 67 s on 16 vCPUs (AMD EPYC).", "Our DFT code, r²SCAN DFPT Γ-point phonons, permittivity and Born charges with their ground state (8 atoms, 200 k-points, further k-points of its own for the field's response): 75 s on 16 vCPUs (AMD EPYC).", "pydefect, finite-size charge corrections, 12 runs: 2 to 4 s each on 4 vCPUs (AMD EPYC), summing to 30 s.", "Its runs, timed or not, include those on the perfect crystal, and the semilocal search for the defect's structures."]}}